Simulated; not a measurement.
{"formula": "K2MnU3O11", "space_group": "R-3c", "property": "Bader charges", "method": {"name": "r²SCAN+U (U = 1.7 eV on Mn and 1 eV on uranium), with Bader's analysis of the density", "program": "our DFT code", "known_error": "In our tests on over 100 crystals, our DFT code's and VASP's mean charges of an element differed by 0.01 e in the median, and by about 0.3 e at most, in perchlorates, where our DFT code's match a calculation with all the electrons."}, "notes": ["Sites are numbered by element in the order of the structure's list, and are given only where an element's atoms differ by 0.05 e or more.", "A Bader charge is not an oxidation state: in a salt it's usually smaller, and in an alloy it also counts how the atoms share the space.", "Our own script averages the atoms' charges, and gives any maximum of the density on a bond between two like atoms of a non-metal or metalloid to those atoms.", "The values leave out spin–orbit coupling.", "The remaining notes are on the crystal's structure and ground state.", "In our tests on oxides of divalent Mn or Ni, the gap in r²SCAN with a U was mostly too narrow, by up to 1.8 eV.", "With spin–orbit coupling a gap in r²SCAN+U is usually too narrow, so it needn't be nearer the real one than the gap without.", "r²SCAN+U can choose the wrong magnetic order, or give one to a crystal that really has none."], "caution": "The crystal's structure or ground state is in some doubt; see the notes after the results.", "values": {"mean_charges_e": {"K": 0.87, "Mn": 1.62, "U": 3.03, "O": -1.13}, "charges_of_unlike_sites_e": {"O1": -1.17, "O2": -1.18, "O3": -1.1}, "mean_basin_volumes_Å3": {"K": 19.0, "Mn": 10.2, "U": 14.0, "O": 14.5}}, "structure": {"cell": {"a": 6.841, "c": 36.893}, "sites": [["K", "12c", 0, 0, 0.1715], ["Mn", "6b", 0, 0, 0], ["U", "18e", 0.364, 0, 0.25], ["O", "12c", 0, 0, 0.0948], ["O", "18e", 0.7482, 0, 0.25], ["O", "36f", 0.0185, 0.2796, 0.5323]], "relaxed_in": "r²SCAN+U (U = 1.7 eV on Mn and 1 eV on uranium)", "starting_structure": "a measured one from the Crystallography Open Database"}, "ground_state": {"method": "r²SCAN+U", "program": "our DFT code", "energy_above_hull_meV_per_atom": 0, "magnetic_order": "ferromagnetic"}, "notes_on_the_results": {"notes": ["The remaining notes are on the crystal's structure and ground state.", "The ground state's band edges weren't searched for again with spin–orbit coupling, so its gap with that may be too wide."]}, "run_times": {"this_property": ["Our DFT code, r²SCAN+U single point with Bader charges (34 atoms, 128 k-points, spin-polarised): 74 s on 16 vCPUs (AMD EPYC)."]}}